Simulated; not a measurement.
{"material": "Au(111) on SiC(10−10) (4H structure)", "family": "metal films on covalent crystals", "design": {"metal": "Au(111)", "substrate": "4H-SiC(10-10)"}, "interface": "Au(111) on SiC(10−10) (4H structure)", "metal_structure": "fcc", "model": "A clean film on a clean face, at 0 K. It is strained to a common cell with at least six of its atoms to a layer, and never to a smaller one or a multiple of that, even where the two lattices match, so it usually meets the face at many different sites. The work of adhesion is the work to part them, or twice the metal's surface energy if that is less. The contact angle follows from it by the Young–Dupré equation.", "method": "r²SCAN+rVV10 with PAW at 450 eV, in the DFT code. The learned potential PET-MAD searched for the face's reconstruction and the film's placing, and DFT relaxed the lowest that it found, with the ceramic's lower half held and the film's outer layers rigid. There is no dipole correction. Each material's crystal and surface energy, and an insulator's band edges, were calculated once beforehand, and aren't among this design's timed runs.", "check_against_measurements": {"summary": "This method failed its check. The work of adhesion was compared with published wetting, mostly read at second hand. Nearly all is of liquid drops, whose works were divided by 0.78, the median ratio of the liquids' measured tensions to the calculated surface energies. On 27 pairs, changes were 0.65 J/m² off, where 0.45 was allowed and predicting none gives 0.61, and the values were 0.7 J/m² too high on average, perhaps because the measured faces were oxidised. Changes of metal on one crystal were 0.44 off, against 0.70, and changes of crystal 0.92, against 0.36. The angle was not scored, and the height and the barrier are unchecked. Only six of the listed crystals were compared, and no film of Sb, Bi or a compound.", "properties": {}}, "caution": "Some of these results are doubtful; see the notes after them.", "work_of_adhesion_J_per_m2": 2.45, "work_to_part_J_per_m2": 2.45, "work_to_part_before_sides_relax_J_per_m2": 3.38, "work_to_part_by_PET_MAD_J_per_m2": 1.96, "given_back_as_sides_relax_J_per_m2": {"film": 0.51, "ceramic": 0.42}, "contact_angle_degrees": 0, "metal_surface_energy_J_per_m2": 1.22, "ceramic_surface_energy_mean_of_both_faces_J_per_m2": 3.38, "first_layer_above_highest_ceramic_atom_angstrom": 1.78, "first_layer_to_nearest_ceramic_atom": {"Au–Si": {"least_angstrom": 2.41, "mean_angstrom": 2.74, "film_atoms": 17, "film_atoms_near_the_least": 8, "near_means_within_angstrom": 0.35}, "Au–C": {"least_angstrom": 2.17, "mean_angstrom": 2.74, "film_atoms": 17, "film_atoms_near_the_least": 8, "near_means_within_angstrom": 0.35}}, "in_the_top_angstrom_of_a_cell_of_the_bare_face": "3 C and 3 Si", "area_angstrom2": 123.8, "film_principal_strains": [0.0378, -0.0361], "angle_as_laid_between_film_shortest_in_plane_bond_and_face_shortest_repeat_degrees": 25.1, "k_mesh": [3, 2, 1], "electron_barrier_with_HSE06_edges_eV": 1.73, "ceramic_HSE06_gap_on_its_mesh_eV": 3.14, "barrier_range_over_the_middle_atoms_eV": 0.78, "barrier_definition": "The bulk's HSE06 conduction edge, lined up on the electrostatic potential at the slab's middle atoms, less the slab's r²SCAN+rVV10 Fermi level. The range is the span of those atoms' line-ups. That span is between single sites of a thin, relaxed slab, and isn't the mean's error. In 173 test designs the innermost atoms alone moved the mean by at most about 0.25 eV.", "bulk_HSE06_and_r2SCAN_edges_seconds_on_16_CPUs": 20, "crystals": ["SiC is indexed in P63mc, with a = 3.075 Å, c = 10.067 Å, as DFT relaxed it. It started from the Materials Project's entry mp-11714, which PET-MAD relaxed first."], "structure_relaxed_by_PET_MAD": {"cell_angstrom": [[3.075, 10.067, 0.0], [-12.299, 0.0, 0.0], [0.0, 0.0, 29.863]], "elements": ["Si", "Si", "Si", "Si", "C", "C", "C", "C", "Si", "Si", "Si", "Si", "Si", "Si", "Si", "Si", "C", "C", "C", "C", "C", "C", "C", "C", "Si", "Si", "Si", "Si", "C", "C", "C", "C", "Si", "Si", "Si", "Si", "C", "C", "C", "C", "Si", "Si", "Si", "Si", "Si", "Si", "Si", "Si", "C", "C", "C", "C", "C", "C", "C", "C", "Si", "Si", "Si", "Si", "C", "C", "C", "C", "Si", "Si", "Si", "Si", "C", "C", "C", "C", "Si", "Si", "Si", "Si", "Si", "Si", "Si", "Si", "C", "C", "C", "C", "C", "C", "C", "C", "Si", "Si", "Si", "Si", "C", "C", "C", "C", "Si", "Si", "Si", "Si", "C", "C", "C", "C", "Si", "Si", "Si", "Si", "Si", "Si", "Si", "Si", "C", "C", "C", "C", "C", "C", "C", "C", "Si", "Si", "Si", "Si", "C", "C", "C", "C", "Au", "Au", "Au", "Au", "Au", "Au", "Au", "Au", "Au", "Au", "Au", "Au", "Au", "Au", "Au", "Au", "Au", "Au", "Au", "Au", "Au", "Au", "Au", "Au", "Au", "Au", "Au", "Au", "Au", "Au", "Au", "Au", "Au", "Au", "Au", "Au", "Au", "Au", "Au", "Au", "Au", "Au", "Au", "Au", "Au", "Au", "Au", "Au", "Au", "Au", "Au", "Au", "Au", "Au", "Au", "Au", "Au", "Au", "Au", "Au", "Au", "Au", "Au", "Au", "Au", "Au", "Au", "Au"], "positions_angstrom": [[-7.687, 7.661, 5.551], [-4.612, 7.661, 5.551], [-1.537, 7.661, 5.551], [1.537, 7.661, 5.551], [-7.687, 9.376, 5.5], [-4.612, 9.376, 5.5], [-1.537, 9.376, 5.5], [1.537, 9.376, 5.5], [-9.224, 0.084, 6.136], [-6.15, 0.084, 6.136], [-3.075, 0.084, 6.136], [-0.0, 0.084, 6.136], [-9.224, 4.964, 6.415], [-6.149, 4.964, 6.415], [-3.074, 4.964, 6.415], [0.0, 4.964, 6.415], [-9.224, 1.916, 6.32], [-6.149, 1.916, 6.32], [-3.074, 1.916, 6.32], [0.0, 1.916, 6.32], [-9.224, 6.797, 6.117], [-6.149, 6.797, 6.117], [-3.075, 6.797, 6.117], [0.0, 6.797, 6.117], [-7.686, 2.467, 7.105], [-4.612, 2.467, 7.105], [-1.537, 2.467, 7.105], [-10.761, 2.467, 7.105], [-7.687, 4.372, 7.177], [-4.612, 4.372, 7.177], [-1.537, 4.372, 7.177], [-10.761, 4.372, 7.177], [-9.224, 7.592, 8.034], [-6.149, 7.592, 8.034], [-3.075, 7.592, 8.034], [-0.0, 7.592, 8.034], [-9.224, 9.459, 8.021], [-6.149, 9.459, 8.021], [-3.075, 9.459, 8.021], [0.0, 9.459, 8.021], [-7.687, 0.012, 8.9], [-4.612, 0.012, 8.9], [-1.537, 0.012, 8.9], [-10.762, 0.012, 8.9], [-7.687, 5.043, 8.969], [-4.612, 5.043, 8.969], [-1.537, 5.043, 8.969], [1.537, 5.043, 8.969], [-7.687, 1.894, 8.959], [-4.612, 1.894, 8.959], [-1.537, 1.894, 8.959], [-10.762, 1.894, 8.959], [-7.687, 6.922, 8.884], [-4.612, 6.922, 8.884], [-1.537, 6.922, 8.884], [1.537, 6.922, 8.884], [-9.224, 2.517, 9.816], [-6.149, 2.517, 9.816], [-3.075, 2.517, 9.816], [0.0, 2.517, 9.816], [-9.224, 4.41, 9.816], [-6.149, 4.41, 9.816], [-3.075, 4.41, 9.816], [-0.0, 4.41, 9.816], [-7.686, 7.573, 10.722], [-4.611, 7.573, 10.711], [-1.535, 7.573, 10.714], [1.539, 7.573, 10.724], [-7.688, 9.454, 10.705], [-4.616, 9.453, 10.701], [-1.536, 9.453, 10.71], [1.537, 9.454, 10.717], [-9.226, 0.009, 11.59], [-6.155, 0.005, 11.585], [-3.076, 0.003, 11.61], [0.004, 0.007, 11.6], [-9.228, 5.053, 11.61], [-6.15, 5.052, 11.6], [-3.076, 5.048, 11.598], [-0.003, 5.051, 11.61], [-9.224, 1.897, 11.602], [-6.156, 1.891, 11.592], [-3.071, 1.888, 11.593], [0.008, 1.895, 11.601], [-9.224, 6.94, 11.612], [-6.142, 6.938, 11.594], [-3.071, 6.933, 11.584], [-0.002, 6.938, 11.599], [-7.688, 2.542, 12.459], [-4.613, 2.537, 12.432], [-1.535, 2.534, 12.45], [-10.757, 2.547, 12.465], [-7.687, 4.427, 12.463], [-4.613, 4.414, 12.445], [-1.543, 4.418, 12.462], [-10.765, 4.428, 12.479], [-6.138, 7.547, 13.433], [-3.072, 7.534, 13.417], [-0.008, 7.542, 13.442], [-9.215, 7.556, 13.464], [-6.155, 9.448, 13.394], [-3.094, 9.431, 13.382], [-0.012, 9.439, 13.444], [-9.209, 9.45, 13.412], [-4.627, 10.074, 14.255], [-1.584, 10.088, 14.257], [1.556, 10.066, 14.29], [-7.675, 10.112, 14.268], [-7.68, 5.083, 14.262], [-4.604, 5.032, 14.248], [-1.557, 5.038, 14.275], [1.529, 5.067, 14.291], [-7.682, 1.889, 14.25], [-4.622, 1.883, 14.195], [-1.527, 1.868, 14.219], [-10.746, 1.92, 14.264], [-7.665, 6.934, 14.253], [-4.591, 6.884, 14.228], [-1.545, 6.894, 14.248], [1.525, 6.92, 14.261], [-9.201, 2.607, 15.109], [-6.13, 2.587, 15.038], [-3.078, 2.515, 15.029], [-0.015, 2.572, 15.063], [-9.212, 4.439, 15.071], [-6.151, 4.406, 15.028], [-3.086, 4.33, 15.037], [-0.019, 4.391, 15.058], [-5.889, 15.491, 17.04], [-5.257, 11.933, 17.326], [-4.885, 9.44, 16.607], [-3.152, 15.097, 17.125], [-7.419, 13.385, 17.594], [-7.605, 10.22, 16.738], [-4.328, 17.628, 16.373], [-9.639, 14.968, 17.174], [-9.726, 12.085, 17.4], [-10.361, 9.549, 16.668], [-8.035, 17.135, 16.471], [-12.47, 14.511, 17.215], [-12.348, 11.421, 17.199], [-10.804, 17.373, 16.422], [-2.61, 12.453, 17.418], [-14.466, 9.848, 16.644], [-13.583, 16.983, 16.442], [-3.944, 16.04, 19.55], [-4.188, 13.068, 19.691], [-4.291, 9.957, 19.469], [-1.384, 17.162, 19.227], [-6.501, 14.956, 19.712], [-6.692, 11.635, 19.71], [-6.789, 8.74, 19.098], [-8.803, 16.729, 19.295], [-9.078, 13.7, 19.739], [-9.162, 10.398, 19.606], [-6.263, 17.738, 18.807], [-11.342, 15.498, 19.551], [-11.559, 12.455, 19.656], [-11.729, 9.455, 19.429], [-13.901, 14.26, 19.599], [-14.062, 11.112, 19.675], [-11.16, 18.31, 19.109], [-3.074, 17.39, 21.996], [-3.255, 14.429, 21.996], [-3.436, 11.469, 21.996], [-3.617, 8.508, 21.996], [-5.606, 16.206, 21.996], [-5.787, 13.245, 21.996], [-5.968, 10.284, 21.996], [-7.957, 17.982, 21.996], [-8.138, 15.022, 21.996], [-8.319, 12.061, 21.996], [-8.5, 9.1, 21.996], [-10.49, 16.798, 21.996], [-10.67, 13.837, 21.996], [-10.851, 10.876, 21.996], [-13.022, 15.614, 21.996], [-13.202, 12.653, 21.996], [-13.383, 9.692, 21.996], [-4.883, 14.627, 24.363], [-5.064, 11.666, 24.363], [-5.244, 8.705, 24.363], [-2.35, 15.811, 24.363], [-7.415, 13.442, 24.363], [-7.596, 10.482, 24.363], [-4.702, 17.588, 24.363], [-9.766, 15.219, 24.363], [-9.947, 12.258, 24.363], [-10.128, 9.297, 24.363], [-7.234, 16.403, 24.363], [-12.298, 14.035, 24.363], [-12.479, 11.074, 24.363], [-9.585, 18.18, 24.363], [-2.531, 12.85, 24.363], [-15.011, 9.89, 24.363], [-12.117, 16.995, 24.363]]}, "structure_relaxed_by_DFT": {"cell_angstrom": [[3.075, 10.067, 0.0], [-12.299, 0.0, 0.0], [0.0, 0.0, 29.863]], "elements": ["Si", "Si", "Si", "Si", "C", "C", "C", "C", "Si", "Si", "Si", "Si", "Si", "Si", "Si", "Si", "C", "C", "C", "C", "C", "C", "C", "C", "Si", "Si", "Si", "Si", "C", "C", "C", "C", "Si", "Si", "Si", "Si", "C", "C", "C", "C", "Si", "Si", "Si", "Si", "Si", "Si", "Si", "Si", "C", "C", "C", "C", "C", "C", "C", "C", "Si", "Si", "Si", "Si", "C", "C", "C", "C", "Si", "Si", "Si", "Si", "C", "C", "C", "C", "Si", "Si", "Si", "Si", "Si", "Si", "Si", "Si", "C", "C", "C", "C", "C", "C", "C", "C", "Si", "Si", "Si", "Si", "C", "C", "C", "C", "Si", "Si", "Si", "Si", "C", "C", "C", "C", "Si", "Si", "Si", "Si", "Si", "Si", "Si", "Si", "C", "C", "C", "C", "C", "C", "C", "C", "Si", "Si", "Si", "Si", "C", "C", "C", "C", "Au", "Au", "Au", "Au", "Au", "Au", "Au", "Au", "Au", "Au", "Au", "Au", "Au", "Au", "Au", "Au", "Au", "Au", "Au", "Au", "Au", "Au", "Au", "Au", "Au", "Au", "Au", "Au", "Au", "Au", "Au", "Au", "Au", "Au", "Au", "Au", "Au", "Au", "Au", "Au", "Au", "Au", "Au", "Au", "Au", "Au", "Au", "Au", "Au", "Au", "Au", "Au", "Au", "Au", "Au", "Au", "Au", "Au", "Au", "Au", "Au", "Au", "Au", "Au", "Au", "Au", "Au", "Au"], "positions_angstrom": [[-7.687, 7.661, 5.551], [-4.612, 7.661, 5.551], [-1.537, 7.661, 5.551], [1.537, 7.661, 5.551], [-7.687, 9.376, 5.5], [-4.612, 9.376, 5.5], [-1.537, 9.376, 5.5], [1.537, 9.376, 5.5], [-9.224, 0.084, 6.136], [-6.15, 0.084, 6.136], [-3.075, 0.084, 6.136], [-0.0, 0.084, 6.136], [-9.224, 4.964, 6.415], [-6.149, 4.964, 6.415], [-3.074, 4.964, 6.415], [0.0, 4.964, 6.415], [-9.224, 1.916, 6.32], [-6.149, 1.916, 6.32], [-3.074, 1.916, 6.32], [0.0, 1.916, 6.32], [-9.224, 6.797, 6.117], [-6.149, 6.797, 6.117], [-3.075, 6.797, 6.117], [0.0, 6.797, 6.117], [-7.686, 2.467, 7.105], [-4.612, 2.467, 7.105], [-1.537, 2.467, 7.105], [-10.761, 2.467, 7.105], [-7.687, 4.372, 7.177], [-4.612, 4.372, 7.177], [-1.537, 4.372, 7.177], [-10.761, 4.372, 7.177], [-9.224, 7.592, 8.034], [-6.149, 7.592, 8.034], [-3.075, 7.592, 8.034], [0.0, 7.592, 8.034], [-9.224, 9.459, 8.021], [-6.149, 9.459, 8.021], [-3.075, 9.459, 8.021], [0.0, 9.459, 8.021], [-7.687, 0.012, 8.9], [-4.612, 0.012, 8.9], [-1.537, 0.012, 8.9], [-10.762, 0.012, 8.9], [-7.687, 5.043, 8.969], [-4.612, 5.043, 8.969], [-1.537, 5.043, 8.969], [1.537, 5.043, 8.969], [-7.687, 1.894, 8.959], [-4.612, 1.894, 8.959], [-1.537, 1.894, 8.959], [-10.762, 1.894, 8.959], [-7.687, 6.922, 8.884], [-4.612, 6.922, 8.884], [-1.537, 6.922, 8.884], [1.537, 6.922, 8.884], [-9.224, 2.517, 9.816], [-6.149, 2.517, 9.816], [-3.075, 2.517, 9.816], [0.0, 2.517, 9.816], [-9.224, 4.41, 9.816], [-6.149, 4.41, 9.816], [-3.075, 4.41, 9.816], [0.0, 4.41, 9.816], [-7.684, 7.571, 10.717], [-4.609, 7.57, 10.706], [-1.533, 7.571, 10.707], [1.542, 7.571, 10.718], [-7.687, 9.451, 10.706], [-4.616, 9.45, 10.701], [-1.534, 9.45, 10.711], [1.538, 9.451, 10.72], [-9.226, 0.008, 11.59], [-6.155, 0.004, 11.582], [-3.076, 0.004, 11.611], [0.006, 0.007, 11.6], [-9.223, 5.051, 11.601], [-6.148, 5.05, 11.593], [-3.073, 5.048, 11.59], [-0.001, 5.05, 11.6], [-9.222, 1.894, 11.602], [-6.153, 1.888, 11.589], [-3.07, 1.886, 11.591], [0.009, 1.893, 11.6], [-9.221, 6.935, 11.605], [-6.14, 6.934, 11.59], [-3.068, 6.931, 11.577], [0.001, 6.936, 11.592], [-7.683, 2.538, 12.456], [-4.611, 2.532, 12.428], [-1.534, 2.533, 12.446], [-10.755, 2.54, 12.462], [-7.684, 4.422, 12.455], [-4.61, 4.408, 12.435], [-1.541, 4.416, 12.451], [-10.762, 4.421, 12.463], [-6.132, 7.55, 13.426], [-3.067, 7.54, 13.404], [-0.002, 7.547, 13.427], [-9.209, 7.559, 13.45], [-6.156, 9.446, 13.391], [-3.094, 9.431, 13.375], [-0.012, 9.439, 13.444], [-9.21, 9.448, 13.41], [-4.624, 10.069, 14.248], [-1.584, 10.08, 14.26], [1.553, 10.067, 14.283], [-7.676, 10.094, 14.28], [-7.675, 5.078, 14.246], [-4.6, 5.029, 14.229], [-1.55, 5.04, 14.253], [1.54, 5.06, 14.26], [-7.677, 1.88, 14.244], [-4.619, 1.877, 14.188], [-1.526, 1.869, 14.215], [-10.743, 1.905, 14.258], [-7.661, 6.928, 14.246], [-4.582, 6.878, 14.216], [-1.537, 6.895, 14.236], [1.533, 6.912, 14.242], [-9.201, 2.589, 15.104], [-6.129, 2.574, 15.026], [-3.078, 2.505, 15.022], [-0.008, 2.564, 15.05], [-9.207, 4.417, 15.035], [-6.146, 4.392, 15.005], [-3.078, 4.322, 15.008], [-0.011, 4.384, 15.02], [-5.863, 15.457, 16.987], [-5.235, 11.863, 17.277], [-4.978, 9.35, 16.531], [-3.125, 15.096, 17.088], [-7.389, 13.336, 17.494], [-7.655, 10.235, 16.75], [-4.332, 17.642, 16.337], [-9.6, 14.955, 17.12], [-9.755, 12.108, 17.365], [-10.384, 9.553, 16.622], [-8.0, 17.12, 16.417], [-12.424, 14.422, 17.172], [-12.369, 11.365, 17.139], [-10.756, 17.37, 16.396], [-2.593, 12.459, 17.383], [-14.54, 9.841, 16.596], [-13.495, 16.924, 16.427], [-3.942, 16.018, 19.498], [-4.203, 13.056, 19.587], [-4.273, 9.934, 19.4], [-1.357, 17.139, 19.188], [-6.506, 14.955, 19.608], [-6.703, 11.627, 19.616], [-6.749, 8.702, 19.044], [-8.772, 16.726, 19.21], [-9.063, 13.705, 19.632], [-9.135, 10.36, 19.5], [-6.236, 17.735, 18.688], [-11.323, 15.502, 19.472], [-11.549, 12.444, 19.561], [-11.705, 9.435, 19.355], [-13.893, 14.236, 19.514], [-14.045, 11.09, 19.592], [-11.141, 18.309, 19.046], [-3.089, 17.394, 21.858], [-3.27, 14.433, 21.858], [-3.45, 11.472, 21.858], [-3.631, 8.512, 21.858], [-5.621, 16.209, 21.858], [-5.802, 13.249, 21.858], [-5.982, 10.288, 21.858], [-7.972, 17.986, 21.858], [-8.153, 15.025, 21.858], [-8.334, 12.064, 21.858], [-8.515, 9.104, 21.858], [-10.504, 16.802, 21.858], [-10.685, 13.841, 21.858], [-10.866, 10.88, 21.858], [-13.036, 15.617, 21.858], [-13.217, 12.657, 21.858], [-13.398, 9.696, 21.858], [-4.897, 14.63, 24.225], [-5.078, 11.67, 24.225], [-5.259, 8.709, 24.225], [-2.365, 15.815, 24.225], [-7.429, 13.446, 24.225], [-7.61, 10.485, 24.225], [-4.716, 17.591, 24.225], [-9.781, 15.223, 24.225], [-9.962, 12.262, 24.225], [-10.142, 9.301, 24.225], [-7.248, 16.407, 24.225], [-12.313, 14.038, 24.225], [-12.494, 11.078, 24.225], [-9.6, 18.183, 24.225], [-2.546, 12.854, 24.225], [-15.026, 9.893, 24.225], [-12.132, 16.999, 24.225]]}, "notes_on_the_results": {"warnings": ["The first layer's atoms have moved sideways against one another by 0.7 Å in rms, so that layer has turned or rearranged under the rest of the film, and the results are for that structure. In PET-MAD this placing takes 1.96 J/m² to part, against a median of 1.94 for all 16."]}, "run_times": ["search of a film's placings with PET-MAD (196 atoms): 298 s on 16 vCPUs (AMD EPYC).", "r²SCAN+rVV10 relaxation of a slab, 6 runs (68 to 196 atoms): 96 to 1,564 s each on 16 vCPUs (AMD EPYC, Intel Xeon).", "r²SCAN+rVV10 levels of a slab (196 atoms): 136 s on 16 vCPUs (AMD EPYC)."]}